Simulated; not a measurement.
{"formula": "Cd4AsTe2I", "space_group": "I-42m", "property": "spin–orbit splittings at the band edges", "method": {"name": "r²SCAN with spin–orbit coupling", "program": "dft", "known_error": "In our tests on 11 semiconductors with no atom heavier than tellurium, r²SCAN's split-off energies were typically 5% under the measured ones (in Carrier and Wei, arXiv:cond-mat/0403409), while its gaps are usually too narrow, and its spin splittings have had only one test against measurement (Sakano et al., arXiv:1205.3005)."}, "notes": ["The bands, and so the gap, were made self-consistent with spin–orbit coupling, with no atom moved.", "The remaining notes are on the crystal's structure and ground state.", "Without spin–orbit coupling, a narrow gap in r²SCAN+rVV10 of a compound of Sb, Te, Hg or Tl can be too wide as well as too narrow.", "With spin–orbit coupling a gap in r²SCAN+rVV10 is usually too narrow, so it needn't be nearer the real one than the gap without."], "values": {"r²SCAN_gap_without_the_coupling_eV": 1.15, "r²SCAN_gap_with_the_coupling_eV": 0.95, "valence_top_at": "Γ", "conduction_bottom_at": "Γ", "valence_split_off_energy_eV": 0.59, "valence_spin_splitting_meV": 0, "valence_spin_splitting_coefficient_α_eV_Å": "under 0.05", "conduction_spin_splitting_meV": 0, "conduction_spin_splitting_coefficient_α_eV_Å": "under 0.05"}, "structure": {"cell": {"a": 6.471, "c": 12.959}, "sites": [["Cd", "8i", 0.2165, 0.2165, 0.125], ["As", "2a", 0, 0, 0], ["Te", "4d", 0, 0.5, 0.25], ["I", "2b", 0, 0, 0.5]], "relaxed_in": "r²SCAN+rVV10", "starting_structure": "a calculated one from the Alexandria database"}, "ground_state": {"method": "r²SCAN+rVV10", "program": "dft", "energy_above_hull_meV_per_atom": 15, "magnetic_order": "none"}, "notes_on_the_results": {"notes": ["Without the coupling, the valence edge at Γ has three levels within 118 meV. With it, the second pair of levels there lies 91 meV lower than the first, and the third 648 meV lower. That fits one threefold level which the crystal field has split, with a split-off energy of 594 meV, though the levels' orbitals weren't examined.", "Without the coupling, the conduction edge isn't a threefold level that lies clear of the other bands, so it gets no split-off energy.", "Spins at the valence edge: the band's two branches lie within 1 meV of each other. Near Γ they have no splitting that is linear in k, or one with a coefficient under 0.05 eV Å. The fit gives about 0.044, which is too small to be resolved here.", "Spins at the conduction edge: the band's two branches lie within 1 meV of each other. Near Γ they have no splitting that is linear in k, or one with a coefficient under 0.05 eV Å. The fit gives about 0.024, which is too small to be resolved here."]}, "run_times": {"this_property": ["r²SCAN single point, 2 runs (8 atoms): 9 s (32 k-points) and 17 s (147 k-points) on 4 vCPUs (Intel Xeon).", "r²SCAN single point with band energies, 4 runs (8 atoms, 32 k-points): from 15 s (bands at 11 k-points) to 29 s (bands at 39 k-points) on 4 vCPUs (Intel Xeon), summing to 79 s.", "r²SCAN+SOC single point with band energies (8 atoms, 32 k-points, with a search for the band edges over many further k-points): 23 s on 16 vCPUs (AMD EPYC).", "Together these used 13 vCPU-minutes."]}}